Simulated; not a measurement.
{"molecule": "CrF", "what": "How chromium monofluoride ionises, takes up an electron and breaks into ions, in the gas", "formula": "CrF", "about": "Each species is calculated as one molecule in vacuum, in its lowest form found. Molecules are chosen to fill series, and some have never been made.", "series": ["The ions of MF, in the gas", "The ions of CrX, in the gas", "The ions of CrOₙF, in the gas", "The ions of CrFₙ, in the gas", "Ions by the loss of F from MF, in the gas", "Ions by the loss of X from CrX, in the gas", "Ions by the loss of F from CrOₙF, in the gas", "Ions by the loss of F from CrFₙ, in the gas"], "method": {"program": "PySCF 2.15.1, with density fitting. Our own code converges most of its orbitals, by direct minimisation, moves the atoms, and does some of its sums in a faster order.", "structures": "Relaxed in ωB97X-D3(BJ) and def2-TZVP (def2-SVP on C and H past 12 atoms), with core potentials beyond Kr, and with diffuse s and p functions for an anion. Differences of its forces gave the harmonic vibrations. Hirshfeld's charges and spins rest on spherical, spin-restricted Hartree–Fock atoms in their ground configurations, with fractional fillings.", "search": "A neutral's shapes, conformers and spins were searched with the learned potential OrbMol-v2, and then with DFT. Each ion was relaxed in its likely spins, first in def2-SVP, from the neutral's structure, from forms that the potential proposed and, with up to 8 atoms, from stretched and bent ones. It's the lowest form that any start reached, even if its bonds changed. Other isomers weren't searched for, and may lie lower.", "energies": "Differences of single points on those structures, with all electrons and scalar relativity (X2C), in x2c-TZVPPall with diffuse s, p and d functions (on H, x2c-TZVPall with a diffuse s). Each electronic state is the lowest found in ωB97X-D3(BJ), and the other methods start from it. Open shells are unrestricted, and so is a singlet where that was found to lower it. The main method is ωB97M-V, whose VV10 term is added after convergence, and B2GP-PLYP is a double hybrid. Each species has the spin that is lowest in ωB97M-V, unless all three other functionals put another lower. PBE0, and r²SCAN more so, tend to spread a hole or an extra electron too widely, which makes such ions too stable. An anion counts only if it holds its electron, in ωB97M-V and at its own structure, since the energy of one that doesn't depends on the basis.", "CCSD(T)": "On BHandHLYP's determinant of the same state, in x2c-QZVPPall with diffuse s to f functions (on H, x2c-TZVPPall with diffuse s and p). The empty orbitals are cut to the natural ones with fillings over about 10⁻⁴, and MP2 adds the rest. The valence is correlated, with the outer core of groups 1 to 12 and the filled d shell of groups 13 and 14. It isn't extrapolated to a complete basis.", "shared_terms": "Every method's value includes the same spin–orbit shift, from two-component X2C with Boettger's screening, in a split-valence basis, with 30% exact and 70% non-collinear Slater exchange, whose spin part is scaled where a transition metal's spin would otherwise change. In tests that scaling itself lowered a state by up to 0.14 eV (2% of an ionisation energy), and which states had it isn't recorded. The shift can also miss much of a degenerate level's lowering, which matters most in small radicals of heavy metals. Adiabatic values and thresholds are for 0 K, with the same unscaled zero-point energies. Vertical ones have none. An affinity is positive where the anion lies below the neutral.", "neutrals_whose_search_was_refined_in_PBE0-D3(BJ)_in_dft": ["CrF"]}, "checks_against_measurements": ["On 24 measured vertical ionisation energies of transition metals' compounds (d⁰ and d¹⁰ halides and oxides, metallocenes and two carbonyls), ωB97M-V is off by a mean of 0.22 eV (2.3%), which passes the limit of 5% that was set beforehand, as do its trends. It had no case like this one, so this counts as unchecked.", "On 23 measured adiabatic ionisation energies of transition metals' compounds (small oxides, carbonyls, Cp compounds and three monofluorides), ωB97M-V is off by a mean of 0.22 eV (2.9%), which passes the limit of 5% that was set beforehand, as do its trends. It had no case like this one, so this counts as unchecked.", "On 36 measured adiabatic electron affinities of transition metals' compounds (mostly oxides and carbonyls, with only two halides), ωB97M-V is off by a mean of 0.20 eV (9.8%), which passes the limit of 12% that was set beforehand, as do its trends. It had no case like this one, so this counts as unchecked.", "On 14 measured vertical detachment energies (two thirds of them of metal halides' closed-shell anions), ωB97M-V is off by a mean of 0.13 eV (2.7%), but that is too few to judge. It gave no value for 1 more. Its mean signed error is -2.0%, and its largest is 0.22 eV. Its differences between related molecules are 17% off, and 5 of the 5 that are clearly not zero have the right sign. The other methods' mean errors are PBE0-D3(BJ) 11.1% on 14, r²SCAN-D4 15.0% on 14, B2GP-PLYP-D3(BJ) 5.4% on 14, CCSD(T) 1.2% on 14.", "On 16 measured thresholds of dissociative ionisation (of halomethanes, three hydrides and three carbonyls), ωB97M-V is off by a mean of 0.25 eV (2.1%), which passes the limit of 3% that was set beforehand, as do its trends. It had no case like this one, so this counts as unchecked.", "Vertical affinities and the other thresholds have no check of their own."], "check_of_the_search": "120 of these molecules, of up to 25 atoms, were drawn at random and calculated again from other starts, with twice the search. Of 63 main-group ones, 59 kept their ionisation energies and adiabatic affinity within 0.05 eV (about 0.5% of an ionisation energy), and in 1 a value changed by over 0.2 eV or only one search found the ion. Of 57 with a transition metal, 54 kept their ionisation energies and adiabatic affinity within 0.05 eV (about 0.5% of an ionisation energy), and in none a value changed by over 0.2 eV or only one search found the ion.", "check_in_a_second_code": "Psi4 1.11 repeated ωB97M-V's single points for 56 small molecules drawn at random, from its own first guess and with no search for the electronic state. Of 99 adiabatic ionisation energies and affinities, 88 agree within 0.02 eV (about 0.2% of an ionisation energy, or 1% of an affinity), and 9 differ by over 0.1 eV. In 8 of those Psi4's total energies are the higher, as they would be if it stopped in a higher state. The median difference is 0.3 meV. ", "ionisation": {"vertical_ionisation_energy": {"eV": {"ωB97M-V": 8.07, "PBE0-D3(BJ)": 8.26, "r²SCAN-D4": 8.44, "B2GP-PLYP-D3(BJ)": 8.01, "CCSD(T)": 8.08}, "agreement": "They agree on its sign, and span 0.43 eV (5% of ωB97M-V's).", "of_which_eV": {"spin–orbit": 0.0}}, "adiabatic_ionisation_energy": {"eV": {"ωB97M-V": 7.99, "PBE0-D3(BJ)": 8.16, "r²SCAN-D4": 8.35, "B2GP-PLYP-D3(BJ)": 7.92, "CCSD(T)": 8.0}, "agreement": "They agree on its sign, and span 0.43 eV (5% of ωB97M-V's).", "of_which_eV": {"zero-point": 0.01, "spin–orbit": 0.0}}, "the_ion's_relaxation_from_the_neutral's_structure_in_ωB97M-V_eV": -0.1, "the_orbital_that_is_emptied_in_ωB97M-V": {"percent_on": {"Cr 4s": 59, "Cr 3d": 33, "beyond the free atoms' filled and partly filled shells": 6}, "rms_radius_Å": 1.6, "without_that_electron_it_is_a": "quintet"}}, "attachment": {"vertical_electron_affinity": {"eV": {"ωB97M-V": 0.89, "PBE0-D3(BJ)": 0.72, "r²SCAN-D4": 0.67, "B2GP-PLYP-D3(BJ)": 0.86, "CCSD(T)": 0.96}, "agreement": "They agree on its sign, and span 0.29 eV (33% of ωB97M-V's).", "of_which_eV": {"spin–orbit": 0.0}}, "adiabatic_electron_affinity": {"eV": {"ωB97M-V": 0.91, "PBE0-D3(BJ)": 0.73, "r²SCAN-D4": 0.67, "B2GP-PLYP-D3(BJ)": 0.87, "CCSD(T)": 0.97}, "agreement": "They agree on its sign, and span 0.30 eV (33% of ωB97M-V's).", "of_which_eV": {"zero-point": 0.01, "spin–orbit": 0.0}}, "anion's_vertical_detachment_energy": {"eV": {"ωB97M-V": 0.94, "PBE0-D3(BJ)": 0.77, "r²SCAN-D4": 0.72, "B2GP-PLYP-D3(BJ)": 0.92, "CCSD(T)": 1.01}, "agreement": "They agree on its sign, and span 0.29 eV (31% of ωB97M-V's).", "of_which_eV": {"spin–orbit": 0.0}}, "the_ion's_relaxation_from_the_neutral's_structure_in_ωB97M-V_eV": -0.01, "the_extra_electron's_orbital_in_the_relaxed_anion_in_ωB97M-V": {"percent_on": {"Cr 4s": 85, "beyond the free atoms' filled and partly filled shells": 12}, "rms_radius_Å": 2.6, "without_that_electron_it_is_a": "sextet"}}, "breaking": {"a_threshold_is": "The least energy that an electron has to bring, for two parts at rest in their lowest forms. An ion can appear later than that, since no barrier or rate of breaking is calculated, and attachment happens only at the molecule's resonances, which aren't calculated either. A negative threshold means that the step gives out energy. To break a bond into neutrals or an ion pair, an electron usually has to excite the molecule first, which can take several eV more than the energy given. Only the breaks that are listed were calculated, and another, such as one within a ligand or the loss of H2 or HX, may need less.", "breaks": [{"parts": [{"species": "Cr", "name": "chromium atom", "spins": {"Cr": "septet", "Cr⁺": "sextet", "Cr⁻": "sextet"}, "in_ωB97M-V_eV": {"adiabatic ionisation energy": 6.77, "adiabatic electron affinity": 0.56}}, {"species": "F", "name": "fluorine atom", "spins": {"F": "doublet", "F⁺": "triplet", "F⁻": "singlet"}, "in_ωB97M-V_eV": {"adiabatic ionisation energy": 17.43, "adiabatic electron affinity": 3.34}}], "thresholds": [{"bond dissociation energy at 0 K": "CrF → Cr + F", "eV": {"ωB97M-V": 4.97, "PBE0-D3(BJ)": 4.76, "r²SCAN-D4": 4.97, "B2GP-PLYP-D3(BJ)": 4.83, "CCSD(T)": 5.04}, "agreement": "They agree on its sign, and span 0.28 eV (6% of ωB97M-V's).", "of_which_eV": {"zero-point": -0.04, "spin–orbit": 0.0}}, {"dissociative ionisation": "e⁻ + CrF → Cr⁺ + F + 2 e⁻", "eV": {"ωB97M-V": 11.74, "PBE0-D3(BJ)": 11.82, "r²SCAN-D4": 12.33, "B2GP-PLYP-D3(BJ)": 11.59, "CCSD(T)": 11.82}, "agreement": "They agree on its sign, and span 0.74 eV (6% of ωB97M-V's).", "of_which_eV": {"zero-point": -0.04, "spin–orbit": 0.0}, "dissociation_energy_of_CrF⁺_into_these_in_ωB97M-V_eV": 3.75}, {"dissociative ionisation": "e⁻ + CrF → Cr + F⁺ + 2 e⁻", "eV": {"ωB97M-V": 22.4, "PBE0-D3(BJ)": 22.19, "r²SCAN-D4": 22.49, "B2GP-PLYP-D3(BJ)": 22.2, "CCSD(T)": 22.36}, "agreement": "They agree on its sign, and span 0.30 eV (1% of ωB97M-V's).", "of_which_eV": {"zero-point": -0.04, "spin–orbit": 0.0}, "dissociation_energy_of_CrF⁺_into_these_in_ωB97M-V_eV": 14.41}, {"dissociative attachment": "e⁻ + CrF → Cr⁻ + F", "eV": {"ωB97M-V": 4.41, "PBE0-D3(BJ)": 4.44, "r²SCAN-D4": 4.64, "B2GP-PLYP-D3(BJ)": 4.36, "CCSD(T)": 4.41}, "agreement": "They agree on its sign, and span 0.28 eV (6% of ωB97M-V's).", "of_which_eV": {"zero-point": -0.04, "spin–orbit": 0.0}, "dissociation_energy_of_CrF⁻_into_these_in_ωB97M-V_eV": 5.32}, {"dissociative attachment": "e⁻ + CrF → Cr + F⁻", "eV": {"ωB97M-V": 1.63, "PBE0-D3(BJ)": 1.54, "r²SCAN-D4": 1.68, "B2GP-PLYP-D3(BJ)": 1.48, "CCSD(T)": 1.69}, "agreement": "They agree on its sign, and span 0.21 eV (13% of ωB97M-V's).", "of_which_eV": {"zero-point": -0.04, "spin–orbit": 0.0}, "dissociation_energy_of_CrF⁻_into_these_in_ωB97M-V_eV": 2.55}, {"ion pair": "e⁻ + CrF → Cr⁺ + F⁻ + e⁻", "eV": {"ωB97M-V": 8.4, "PBE0-D3(BJ)": 8.6, "r²SCAN-D4": 9.05, "B2GP-PLYP-D3(BJ)": 8.24, "CCSD(T)": 8.47}, "agreement": "They agree on its sign, and span 0.81 eV (10% of ωB97M-V's).", "of_which_eV": {"zero-point": -0.04, "spin–orbit": 0.0}}]}], "notes": ["In ωB97M-V the lowest dissociative ionisation here is e⁻ + CrF → Cr⁺ + F + 2 e⁻, at 11.74 eV. It's the lowest in the other methods too.", "In ωB97M-V the lowest dissociative attachment here is e⁻ + CrF → Cr + F⁻, at 1.63 eV. It's the lowest in the other methods too."]}, "structures": [{"species": "CrF", "spin": "sextet", "⟨S²⟩_in_ωB97M-V": 8.76, "in_ωB97X-D3(BJ)": {"parts": [{"part": "Cr", "count": 1, "Hirshfeld_charge_e": 0.39, "Hirshfeld_spin": 4.93}, {"part": "F", "count": 1, "distances_Å": {"Cr–F": 1.8}, "Hirshfeld_charge_e": -0.39, "Hirshfeld_spin": 0.07}], "zero_point_energy_eV": 0.039, "harmonic_wavenumbers_cm⁻¹": "630", "atoms_Å": "Cr 0.000 0.000 0.000; F -1.793 0.078 -0.135"}}, {"species": "CrF⁺", "spin": "quintet", "⟨S²⟩_in_ωB97M-V": 6.01, "spins_relaxed": ["singlet", "triplet", "quintet"], "starts_relaxed": {"by DFT": 6}, "in_ωB97X-D3(BJ)": {"parts": [{"part": "Cr", "count": 1, "Hirshfeld_charge_e": 1.25, "Hirshfeld_spin": 3.91}, {"part": "F", "count": 1, "distances_Å": {"Cr–F": 1.715}, "Hirshfeld_charge_e": -0.25, "Hirshfeld_spin": 0.09}], "zero_point_energy_eV": 0.05, "harmonic_wavenumbers_cm⁻¹": "801", "atoms_Å": "Cr 0.000 0.000 0.000; F -1.711 0.105 -0.048"}}, {"species": "CrF⁻", "spin": "quintet", "⟨S²⟩_in_ωB97M-V": 6.23, "spins_relaxed": ["singlet", "triplet", "quintet", "septet"], "electronic_energies_of_other_low_spins_over_this_one_eV": {"septet": {"ωB97M-V": 0.37, "PBE0-D3(BJ)": 0.11, "r²SCAN-D4": 0.0, "B2GP-PLYP-D3(BJ)": 0.23}}, "starts_relaxed": {"by DFT": 10}, "in_ωB97X-D3(BJ)": {"parts": [{"part": "Cr", "count": 1, "Hirshfeld_charge_e": -0.54, "Hirshfeld_spin": 3.95}, {"part": "F", "count": 1, "distances_Å": {"Cr–F": 1.853}, "Hirshfeld_charge_e": -0.46, "Hirshfeld_spin": 0.05}], "zero_point_energy_eV": 0.033, "harmonic_wavenumbers_cm⁻¹": "540", "atoms_Å": "Cr 0.000 0.000 0.000; F -1.850 0.081 -0.066"}}], "run_times": ["ωB97X-D3(BJ) relaxations of a neutral species, with its vibrations, and its single points in four functionals and with spin–orbit coupling, and its ions at that structure, its Hartree–Fock orbitals and its dipole in small fields, in PySCF, 3 runs (1 to 2 atoms): 14 to 157 s each on 4 vCPUs (AMD EPYC).", "CCSD(T) in a quadruple-zeta basis, in PySCF, 3 runs (2 atoms): 43 to 132 s each on 8 vCPUs (AMD EPYC).", "ωB97X-D3(BJ) relaxations of a cation, with its vibrations, and its single points in four functionals and with spin–orbit coupling, in PySCF, 3 runs (1 to 2 atoms): 10 to 79 s each on 4 vCPUs (AMD EPYC).", "ωB97X-D3(BJ) relaxations of an anion, with its vibrations, and its single points in four functionals and with spin–orbit coupling, in PySCF, 3 runs (1 to 2 atoms): 13 to 210 s each on 4 vCPUs (AMD EPYC).", "CCSD(T) in a quadruple-zeta basis, in PySCF, 6 runs (1 atoms): 7 to 25 s each on 4 vCPUs (AMD EPYC)."]}